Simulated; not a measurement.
{"formula": "Lu2Au2Sn", "space_group": "P4_2/mnm", "property": "Mössbauer parameters", "of": {"nucleus": "197Au"}, "method": {"name": "r²SCAN", "program": "dft", "known_error": "Those of linear gold(I) were 11 to 38% too small, and those of square-planar gold(III) up to 1.9 mm/s off, most of all where the measured one is near zero."}, "notes": ["Spin–orbit coupling is left out, which can move the gradients at and beside Lu, Au and Sn. In our tests it moved some heavy elements' by next to nothing, and Bi's in Bi₂Se₃ by over half.", "The line was fitted to shifts from −1.47 to +2.45 mm/s, so one outside that range may be further off."], "caution": "The crystal's structure or ground state is in some doubt; see the notes after the results.", "structure": {"cell": {"a": 7.76, "c": 7.316}, "sites": [["Lu", "4f", 0.1538, 0.1538, 0], ["Lu", "4g", 0.3154, 0.6846, 0], ["Au", "8j", 0.3712, 0.3712, 0.2182], ["Sn", "4d", 0, 0.5, 0.25]], "relaxed_in": "r²SCAN", "starting_structure": "a calculated one from the Open Quantum Materials Database"}, "values": {"sites": {"Au": {"isomer_shift_mm_per_s": null, "quadrupole_splitting_mm_per_s": 1.25, "Vzz_1e21_V_per_m2": 11.2, "asymmetry": 0.56, "Vzz_axis": "at right angles to c"}}}, "ground_state": {"method": "r²SCAN", "program": "dft", "energy_above_hull_meV_per_atom": 38, "magnetic_order": "none"}, "notes_on_the_results": {"notes": ["The parameters are for atoms at rest. Velocities are for the γ ray of 77.3 keV. The splitting has the sign of eQVzz, for the ground level's tabulated quadrupole moment Q of +547 mb (Stone, IAEA, INDC(NDS)-0833, 2021).", "At Au the isomer shift comes out as +5.69 mm/s.", "By Löwdin's projections in the DFT code, Au's d orbitals hold 9.54 electrons, and dxy + dx²−y² − (dxz + dyz)/2 − dz² is −0.01, with z along the axis of Vzz. These counts move charge from anions to cations, so they compare only between sites with like neighbours, and to about 0.03 electron. A positive imbalance makes Vzz more positive, but uneven p orbitals, which aren't counted, often outweigh it.", "The isomer shift is against a source in Pt, from the density at the nucleus by a straight line that is fitted to the measured shifts of 12 sites. It misses those by nearly a fifth of their range, so the shift isn't given as a value.", "The remaining notes are on the crystal's structure and ground state.", "Learned potentials relaxed some other structures of this formula and put them higher, and DFT didn't calculate them, so one may still be lower."]}, "run_times": {"this_property": ["r²SCAN single point with electric field gradients (20 atoms, 384 k-points): 3.0 min on 4 vCPUs (Intel Xeon).", "r²SCAN single point with electric field gradients on a coarser k-mesh as a check (20 atoms, 200 k-points): 2.1 min on 4 vCPUs (Intel Xeon).", "r²SCAN single point (20 atoms, 200 k-points): 79 s on 16 vCPUs (Intel Xeon).", "Together these used 42 vCPU-minutes."]}}